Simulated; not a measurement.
{"formula": "Cd4BeTe5", "space_group": "I-4", "property": "surface energy and band edges", "of": {"face": "(2 1 0)", "termination": "Te, with Cd4BeTe3 at 0.21 Å beneath it as cut"}, "method": {"name": "r²SCAN+rVV10 on a slab, with HSE06 for the band edges that are marked so", "program": "dft", "known_error": "In our tests on ten faces, ionisation energies were on average 0.4 eV off in HSE06 and 0.8 in r²SCAN, and up to 1.1 and 1.7 too low (MgO), and seven faces' affinities 0.3 and 0.4 eV off on average, and up to 0.9 and 1.2; the surface energy is untested."}, "notes": ["The cut breaks 5.6 Cd–Te (2.81 to 2.83 Å) and 1.4 Be–Te (2.46 Å) bonds per nm², for the two new faces together.", "The slab is bare and stoichiometric. A learned potential (PET-OMat) chose its cut and starting positions, from which r²SCAN+rVV10 relaxed it, with its middle held. A reconstruction may have been missed.", "The remaining notes are on the crystal's structure and ground state.", "The gap in r²SCAN+rVV10 is typically 20 to 30% too narrow, by our tests.", "With spin–orbit coupling a gap in r²SCAN+rVV10 is usually too narrow, so it needn't be nearer the real one than the gap without."], "values": {"surface_energy_J_per_m2": 0.4, "ionisation_energy_eV": 5.52, "electron_affinity_eV": 3.93, "ionisation_energy_hse06_eV": 5.73, "electron_affinity_hse06_eV": 3.75, "gap_at_face_eV": 1.59, "tensile_surface_stress_averaged_over_directions_N_per_m": 0.3, "outer_atoms_move_out_from_slab_middle_A": {"Te": 0.16}}, "structure": {"cell": {"a": 9.977, "c": 6.362}, "sites": [["Cd", "8g", 0.1027, 0.2914, 0.4993], ["Be", "2a", 0, 0, 0], ["Te", "2c", 0, 0.5, 0.25], ["Te", "8g", 0.0872, 0.817, 0.7801]], "relaxed_in": "r²SCAN+rVV10", "starting_structure": "a calculated one, made by putting other elements into a structure from the Materials Project or the Crystallography Open Database and relaxing it with the learned potential PET-OMat", "slab": {"atoms": 80, "thickness_A": 17.8, "surface_cell": {"a": 6.36, "b": 22.31, "gamma": 90.0}}}, "ground_state": {"method": "r²SCAN+rVV10", "program": "dft", "energy_above_hull_meV_per_atom": 11, "magnetic_order": "none"}, "notes_on_the_results": {"notes": ["The values leave out spin–orbit coupling, which takes the crystal's gap from 1.59 to 1.33 eV, and can move both band edges."]}, "run_times": {"this_property": ["The learned potential PET-OMat, first guess at the structure, which DFT may not use (10 atoms): 9 s on 4 vCPUs (Intel Xeon).", "The learned potential PET-OMat, screening and relaxations of candidate slabs, 4 runs (at most 128 atoms): from 57 s (1 face) to 5.7 min (15 faces) on 16 vCPUs, summing to 8.9 min.", "r²SCAN+rVV10 relaxation in a fixed cell (50 atoms, 3 k-points, cell with vacuum, 4 steps): 3.7 min on 4 vCPUs (Intel Xeon Platinum 8259CL).", "r²SCAN+rVV10 relaxation in a fixed cell, 5 runs (cell with vacuum): from 63 s (50 atoms, 3 k-points, 4 steps) to 2.5 min (80 atoms, 3 k-points, 5 steps) on 16 vCPUs, summing to 9.4 min.", "r²SCAN+rVV10 single point, 13 runs: from 23 s (50 atoms, 2 k-points, cell with vacuum) to 3.1 min (40 atoms, 49 k-points, cell with vacuum) on 16 vCPUs, summing to 19 min.", "r²SCAN+rVV10 single point, 5 runs: from 19 s (10 atoms, 45 k-points) to 46 s (20 atoms, 32 k-points) on 4 vCPUs, summing to 2.7 min.", "r²SCAN+rVV10 single point (80 atoms, 4 k-points, cell with vacuum): 5 s on one H100 GPU.", "r²SCAN+rVV10 single point with band energies, 3 runs (cell with vacuum): from 4.8 min (80 atoms, 4 k-points, bands at 10 k-points) to 5.9 min (60 atoms, 8 k-points, bands at 14 k-points) on 16 vCPUs (AMD EPYC), summing to 16 min.", "r²SCAN+rVV10 single point with band energies (10 atoms, 45 k-points, bands at 1 k-point): 11 s on 4 vCPUs (Intel Xeon Platinum 8488C).", "HSE06 single point (10 atoms, 45 k-points): 16 s on 16 vCPUs (AMD EPYC).", "HSE06 single point (50 atoms, 2 k-points, cell with vacuum): 56 min on 32 vCPUs (AMD EPYC).", "HSE06 single point, 2 runs (2 k-points, cell with vacuum): 12 min (40 atoms) and 31 min (50 atoms) on 16 vCPUs (AMD EPYC).", "Together these used 56 vCPU-hours and 5 s of an H100.", "These runs were for 5 cuts of its faces together."]}}